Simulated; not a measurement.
{"what": "The passage of one Mo atom through graphene with a divacancy rebuilt as three pentagons and three heptagons.", "series": ["Metals through graphene with a divacancy rebuilt as three pentagons and three heptagons (the metal changes)", "Mo through openings in graphene (the opening changes)"], "method": "Plane-wave PAW DFT in our DFT code, with a smooth cutoff about 450 eV, Gaussian smearing of 0.05 eV, a dipole correction and a search for lower electronic states at each minimum and top. Structures, and every value that names no other method, are from r²SCAN+rVV10 on a shifted 2×2 k-mesh, at its own lattice constant. The values of HSE06+rVV10, rev-vdW-DF2, RPBE are single points at those structures, and not their own minima or saddles. HSE06's rVV10 has our DFT code's own fitted damping. RPBE has no dispersion. Each value under energies includes the change that r²SCAN+rVV10 gave on a shifted 4×4 k-mesh. The periodic cell is neutral, with one guest, and the sheet free-standing, with no substrate, metal film or field. Energies are static, with no zero-point or thermal terms, and with collinear spin and no spin–orbit coupling.", "search": "The learned potential PET-MAD-S 1.6 proposed the structures: it dropped the atom on up to ten spots of each face (or of one, where they're alike) and put it at 16 random places in the sheet, all within 2.3 Å of the defect's middle, and relaxed 10 ways through, of which 2 had their minima relaxed in DFT. The minima and tops given here were then relaxed in r²SCAN+rVV10, with every atom free and the cell fixed, the tops by a climbing elastic band. The atom was also dropped into the widest channel in r²SCAN+rVV10 itself. The path is the lowest over all those hops, which may be joined through copies by symmetry. Hops that looked far lower than the highest weren't climbed. No path was tried on which the atom stays behind in place of one of the sheet's, so a lower route may exist.", "lab_check": "The barriers are unchecked, as we found no measured one for a metal's passage through a known opening. Against related measurements, mostly on supported sheets or bulk crystals, r²SCAN+rVV10 missed two of our marks. Taking a top under the free atom's energy plus 0.3 eV as passable, it gave 4 of 5 reported outcomes (3 of them inferred with DFT's help), but not the only one that was blocked, Au at bilayer silica. For K on graphene it gave a binding 46% (0.46 eV) stronger, and a height just over 7% lower, than those on graphite, against marks of 25% and 7%. It met our marks on 6 bond lengths in graphene's holes (1.2% off on average; 4 are EXAFS fits of N-doped carbon powders) and on adatoms' sites and magnetism (5 of 6 right, but not Co's site).", "known_errors": "The search can miss a lower path or minimum. A second one, with other random starts and twice the effort, moved 5 of 58 random cases' barriers by over 0.1 eV: one down by 0.4 eV (53%), and four up by 8 to 14%. Another learned potential led DFT to a barrier over 0.1 eV lower in 2 of 27 (by 4 to 5%), and to such a deeper minimum in 1 of 28 (by 7% of its binding). Cells about twice as large moved 10 barriers by 0.05 eV on average (1.5% of their mean, but 45% of the smallest), and their binding energies by up to 7%, though the cases that depend most on the k-mesh weren't among them. In 4 cases VASP, on the same structures, differed by up to 0.02 eV in the barrier (at most 8%) and up to 0.13 eV in the binding energy (29% of that one).", "definitions": "A minimum counts if the guest has pulled none of the sheet's atoms from its place and lies within 3.1 Å of the defect's axis, or else only where no other was found. A landing is the lowest such one that an atom dropped from that side relaxed into, which can lie within the sheet, or at which the proposed paths stopped at over 0.5 Å from the middle on that side, if the way from there has the same top. A barrier is the path's top over that landing, so it leaves out the energy to get away again afterwards. The binding energy is the free atom's and the empty sheet's, less that of the deepest minimum that counts, which needn't lie on the path. A height is over the sheet's middle plane, as that lies about the atom. The solid metal is bcc Mo.", "doubts": ["Some of these results are doubtful; see the notes after them."], "empty_sheet": {"cell": "C70", "unstrained_lattice_constant_A": 2.455, "faces_are_alike": true, "widest_straight_channel_radius_to_the_nuclei_A": 1.59, "buckling_A": 0.01, "cell_moment_muB": {"r²SCAN+rVV10": 0.0, "HSE06+rVV10": 0.0, "rev-vdW-DF2": 0.0, "RPBE": 0.0}, "about_the_moments": "On the finer k-mesh r²SCAN+rVV10 gives the cell 0.71 μB, so these moments, and the splitting of any levels, come partly from the coarser one.", "work_function_of_the_upper_face_eV": 4.74, "about": "This is the lowest form that was found from starts near the plain cut. One whose atoms have hopped to other sites could be lower."}, "free_atom_moment_muB": {"r²SCAN+rVV10": 6.0, "HSE06+rVV10": 6.0, "rev-vdW-DF2": 6.0, "RPBE": 6.0}, "energies": {"barrier_from_above_eV": {"r²SCAN+rVV10": 3.28, "HSE06+rVV10": 3.76, "rev-vdW-DF2": 3.11, "RPBE": 3.34}, "binding_energy_eV": {"r²SCAN+rVV10": 1.95, "HSE06+rVV10": 2.26, "rev-vdW-DF2": 2.41, "RPBE": 1.56}, "top_over_the_free_atom_eV": {"r²SCAN+rVV10": 1.33, "HSE06+rVV10": 1.5, "rev-vdW-DF2": 0.7, "RPBE": 1.77}, "deepest_minimum_over_the_solid_metal_eV": {"r²SCAN+rVV10": 4.05}, "top_over_the_solid_metal_eV": {"r²SCAN+rVV10": 7.33}, "deepest_minimum_over_an_adatom_on_the_perfect_sheet_eV": {"r²SCAN+rVV10": -1.65, "HSE06+rVV10": -1.99, "rev-vdW-DF2": -2.06, "RPBE": -1.74}, "top_over_an_adatom_on_the_perfect_sheet_eV": {"r²SCAN+rVV10": 1.63, "HSE06+rVV10": 1.76, "rev-vdW-DF2": 1.05, "RPBE": 1.6}}, "agreement": {"barrier_from_above": "The 4 functionals span 0.65 eV (20% of r²SCAN+rVV10's value), and agree on the sign.", "binding_energy": "The 4 functionals span 0.85 eV (44% of r²SCAN+rVV10's value), and agree on the sign.", "top_over_the_free_atom": "The 4 functionals span 1.07 eV (80% of r²SCAN+rVV10's value), and agree on the sign."}, "rates": {"about": "log₁₀ of the passages a second of an atom at the upper landing, by Arrhenius's law with an assumed, and not calculated, attempt frequency of 10¹³ per second. It leaves out getting away on the far side, and the atom's leaving by easier ways.", "at_100_C": {"r²SCAN+rVV10": -31.3, "HSE06+rVV10": -37.8, "rev-vdW-DF2": -29.0, "RPBE": -32.1, "spread_in_decades": 8.8}, "at_400_C": {"r²SCAN+rVV10": -11.6, "HSE06+rVV10": -15.2, "rev-vdW-DF2": -10.3, "RPBE": -12.0, "spread_in_decades": 4.9}}, "landing_from_above": {"height_A": 1.8, "nearest_neighbours_A": {"C": [2.0, 2.24, 2.24, 2.24]}, "guest_hirshfeld_moment_muB": 2.31, "guest_bader_charge_e": 0.97, "largest_move_of_a_sheet_atom_A": 0.31, "cell_moment_muB": {"r²SCAN+rVV10": 2.0, "HSE06+rVV10": 2.0, "rev-vdW-DF2": 2.0, "RPBE": 2.0}, "work_function_of_the_upper_face_eV": 3.64}, "top_of_the_path": {"height_A": -0.29, "nearest_neighbours_A": {"C": [1.88, 2.01, 2.05, 2.09, 2.37]}, "guest_hirshfeld_moment_muB": 1.2, "guest_bader_charge_e": 1.49, "sheet_bonds_opened": ["C–C from 1.52 to 2.83 Å", "C–C from 1.48 to 3.28 Å"], "largest_move_of_a_sheet_atom_A": 1.81, "cell_moment_muB": {"r²SCAN+rVV10": 2.0, "HSE06+rVV10": 2.0, "rev-vdW-DF2": 1.45, "RPBE": 1.92}, "about_the_moments": "On the finer k-mesh r²SCAN+rVV10 gives the cell 1.77 μB, so these moments, and the splitting of any levels, come partly from the coarser one.", "work_function_of_the_upper_face_eV": 4.6, "energy_of_bending_the_sheet_alone_eV": 9.55}, "path": {"about": "From above to below, in r²SCAN+rVV10, without the finer mesh. Energies count from the landing from above, and the images' include the smearing's entropy.", "steps": [{"minimum_eV": 0.0, "height_A": 1.8, "nearest_neighbours_A": {"C": [2.0, 2.24, 2.24, 2.24]}}, {"hop": "climbed", "top_eV": 1.65, "images_height_A": [1.8, 1.87, 1.43, 1.29, 1.06], "images_eV": [0.0, 0.3, 1.19, 1.65, 1.04], "images_cell_moment_muB": [2.0, 4.0, 2.0, 2.0, 0.0]}, {"minimum_eV": 1.04, "height_A": 1.06, "nearest_neighbours_A": {"C": [1.94, 1.94, 2.06, 2.06, 2.15]}}, {"hop": "climbed", "top_eV": 1.52, "images_height_A": [1.06, 1.06, 1.02, 1.06, 1.03], "images_eV": [1.04, 1.16, 1.52, 0.68, 0.62], "images_cell_moment_muB": [0.0, 0.0, 0.0, 0.0, 0.0]}, {"minimum_eV": 0.62, "height_A": 1.03, "nearest_neighbours_A": {"C": [1.93, 1.94, 1.96, 2.01, 2.4]}}, {"hop": "climbed", "top_eV": 3.27, "images_height_A": [1.03, 1.02, 0.98, 0.86, 0.49, -0.29, -1.03], "images_eV": [0.62, 0.76, 1.2, 1.94, 2.51, 3.27, 0.62], "images_cell_moment_muB": [0.0, 0.0, 0.0, 0.0, 0.0, 2.0, 0.0]}, {"minimum_eV": 0.62, "height_A": -1.03, "nearest_neighbours_A": {"C": [1.93, 1.94, 1.96, 2.01, 2.4]}}, {"hop": "climbed", "top_eV": 1.52, "images_height_A": [-1.03, -1.07, -1.02, -1.06, -1.06], "images_eV": [0.62, 0.7, 1.52, 1.16, 1.04], "images_cell_moment_muB": [0.0, 0.0, 0.0, 0.0, 0.0]}, {"minimum_eV": 1.04, "height_A": -1.06, "nearest_neighbours_A": {"C": [1.94, 1.94, 2.06, 2.06, 2.15]}}, {"hop": "a copy of another by symmetry", "top_eV": 1.65, "images_height_A": [-1.06, -1.29, -1.43, -1.87, -1.8], "images_eV": [1.04, 1.65, 1.19, 0.3, 0.0], "images_cell_moment_muB": [0.0, 2.0, 2.0, 4.0, 2.0]}, {"minimum_eV": 0.0, "height_A": -1.8, "nearest_neighbours_A": {"C": [2.0, 2.24, 2.24, 2.24]}}], "crosses_this_far_from_the_axis_A": 0.9, "higher_paths_tops_eV": [3.56]}, "structures": {"about": "Cartesian positions in Å, from r²SCAN+rVV10, of the guest and of 24 of the sheet's atoms about its way.", "cell": [[14.728, 0.0, 0.0], [-7.364, 12.755, 0.0], [0.0, 0.0, 14.0]], "empty": ["C -1.27 3.60 0.00", "C -0.17 2.70 0.00", "C 2.36 -2.65 0.00", "C 3.62 -3.43 0.00", "C 2.42 -1.20 0.00", "C 2.42 1.20 0.00", "C 3.75 0.69 0.00", "C 1.12 3.37 0.00", "C 2.36 2.65 0.00", "C 3.75 -0.70 0.00", "C -3.47 0.72 0.00", "C -2.48 -2.90 0.00", "C -1.27 -3.59 0.00", "C -3.48 -0.72 0.00", "C -2.25 -1.50 0.00", "C -2.25 1.50 0.00", "C -2.48 2.90 0.00", "C 1.16 -4.84 0.00", "C -0.17 -2.70 0.00", "C 1.12 -3.37 0.00", "C 0.00 0.00 0.00", "C 1.49 0.00 0.00", "C -0.74 1.29 0.00", "C -0.74 -1.29 0.00"], "landing_from_above": ["Mo 0.00 0.00 1.69", "C -1.27 3.60 0.02", "C -0.16 2.73 0.00", "C 2.37 -2.66 -0.01", "C 3.62 -3.43 0.00", "C 2.44 -1.22 -0.01", "C 2.44 1.22 -0.01", "C 3.75 0.70 0.01", "C 1.12 3.38 -0.01", "C 2.37 2.66 -0.01", "C 3.75 -0.70 0.01", "C -3.49 0.72 -0.01", "C -2.48 -2.90 0.01", "C -1.27 -3.60 0.01", "C -3.49 -0.72 -0.01", "C -2.28 -1.50 0.00", "C -2.28 1.50 0.00", "C -2.48 2.90 0.02", "C 1.16 -4.85 0.00", "C -0.16 -2.73 -0.01", "C 1.12 -3.38 -0.01", "C 0.00 0.00 -0.31", "C 1.49 0.00 0.02", "C -0.74 1.29 0.02", "C -0.74 -1.29 0.02"], "top_of_the_path": ["Mo 0.53 -0.79 -0.57", "C -1.26 3.61 0.04", "C -0.14 2.80 -0.14", "C 2.40 -2.79 0.17", "C 3.63 -3.52 0.16", "C 2.43 -1.38 -0.07", "C 2.54 1.45 -0.77", "C 3.73 0.69 -0.45", "C 1.15 3.45 -0.22", "C 2.45 2.82 -0.40", "C 3.68 -0.71 -0.23", "C -3.45 0.68 -0.08", "C -2.52 -3.00 0.33", "C -1.31 -3.70 0.32", "C -3.49 -0.77 0.11", "C -2.33 -1.61 0.35", "C -2.26 1.51 -0.24", "C -2.46 2.89 -0.01", "C 1.17 -4.93 0.29", "C -0.20 -2.85 0.35", "C 1.13 -3.49 0.32", "C 0.09 0.90 -1.57", "C 1.43 0.91 -1.39", "C -0.72 1.45 -0.51", "C -0.88 -1.47 0.47"]}, "notes_on_the_results": {"doubts": ["The program couldn't confirm that the top is a first-order saddle."]}, "run_times": ["relaxation with r²SCAN+rVV10 in our DFT code (2 atoms): 4 s on 8 vCPUs (AMD EPYC).", "starting structures, relaxed by the learned potential PET-MAD-S 1.6 (70 atoms): 69 s on 4 vCPUs (AMD EPYC).", "r²SCAN+rVV10 relaxations in our DFT code, with searches for lower electronic states, 11 runs (70 to 71 atoms): 52 to 481 s each on 16 vCPUs (AMD EPYC, Intel Xeon).", "a search for resting places and paths, by the learned potential PET-MAD-S 1.6 (71 atoms): 580 s on 8 vCPUs (AMD EPYC).", "r²SCAN+rVV10 climbing elastic band in our DFT code, with a search for lower electronic states at its top, 6 runs (71 atoms): 878 to 2,142 s each on 16 vCPUs (AMD EPYC).", "single points in our DFT code, with searches for lower electronic states, by r²SCAN+rVV10, rev-vdW-DF2, RPBE, 4 runs (1 to 71 atoms): 29 to 488 s each on 16 vCPUs (AMD EPYC).", "HSE06+rVV10 single point in our DFT code, started from r²SCAN+rVV10's, with searches for lower electronic states, 4 runs (1 to 71 atoms): 16 to 30 s each on one H200.", "single points in our DFT code, with searches for lower electronic states, by r²SCAN+rVV10 (70 atoms): 148 s on 16 vCPUs (AMD EPYC).", "r²SCAN+rVV10 relaxation of the solid metal in our DFT code (1 atoms): 9 s on 8 vCPUs (AMD EPYC)."]}